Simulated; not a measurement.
{"formula": "La3NbO7", "space_group": "Cmcm", "property": "Seebeck coefficient against doping and temperature", "of": {"carriers": "electrons"}, "method": {"name": "Boltzmann equation at a constant relaxation time, on HSE06's bands with spin–orbit coupling, as our own script fitted them to its levels and r²SCAN's", "program": "The DFT code and BoltzTraP2 26.3.1", "known_error": "In our only tests with gaps over 1 eV in r²SCAN, on three oxides and TiCoSb, whose gaps reach 2.2 eV, it fell short of all 14 measured coefficients, typically by a third."}, "notes": ["BoltzTraP2 interpolated the bands from 253 k-points that symmetry leaves distinct, and misses further points near the edges by about 1 meV.", "Each mass is that of one parabolic band with as many electrons and the same conductivity or Seebeck coefficient.", "While one sign of carrier conducts, the coefficient depends on how the relaxation time changes with energy, and not on its length. The second set of values has scattering in proportion to the density of states, which in doped crystals missed measurements by more, nearly always falling short, and sometimes had the wrong sign.", "The highest power factor is sought among the dopings of 10¹⁷ to 10²¹ per cm³ that give the coefficient the carriers' own sign, and leave the Fermi level within 0.5 eV of the gap.", "Doping only moves the Fermi level in the static crystal's bands, which is crude at 10²¹ per cm³. Phonon drag and polarons are left out, and whether the crystal can be so doped or so heated isn't calculated.", "The remaining notes are on the crystal's structure and ground state.", "A measured crystal that otherwise matches it is reported with a distortion to a lower symmetry, which the calculated one lacks.", "In a wide-gap oxide of Ti, V, Nb, Ta, Mo or W, the gap in r²SCAN is typically 0 to 15% below the measured edge of absorption, by our tests."], "caution": "Some of these results are doubtful; see the notes after them.", "structure": {"cell": {"a": 11.194, "b": 7.56, "c": 7.785}, "sites": [["La", "4a", 0, 0, 0], ["La", "8g", 0.2257, 0.3004, 0.25], ["Nb", "4b", 0, 0.5, 0], ["O", "4c", 0, 0.435, 0.25], ["O", "8g", 0.1301, 0.0254, 0.25], ["O", "16h", 0.1244, 0.3149, 0.534]], "relaxed_in": "r²SCAN", "starting_structure": "a calculated one from the Materials Project"}, "values": {"net_doping_per_cm3": [1e+18, 1e+19, 1e+20, 1e+21], "seebeck_coefficient_microvolt_per_K": {"300 K": [-680, -482, -283, -88], "600 K": [-731, -532, -334, -134], "900 K": [-761, -563, -364, -165]}, "seebeck_coefficient_with_scattering_by_density_of_states_microvolt_per_K": {"300 K": [-680, -482, -285, -106], "600 K": [-748, -550, -352, -156], "900 K": [-774, -575, -376, -172]}, "seebeck_coefficient_by_axis_microvolt_per_K": {"a": {"300 K": [-638, -440, -239, -15], "600 K": [-666, -468, -267, -50], "900 K": [-695, -496, -297, -99]}, "b": {"300 K": [-644, -446, -245, -20], "600 K": [-669, -470, -270, -51], "900 K": [-694, -496, -297, -94]}, "c": {"300 K": [-685, -487, -288, -94], "600 K": [-736, -537, -339, -138], "900 K": [-765, -566, -368, -168]}}, "conductivity_over_relaxation_time_1e18_per_ohm_m_s": {"300 K": [0.015, 0.15, 1.5, 13], "600 K": [0.013, 0.13, 1.3, 13], "900 K": [0.013, 0.13, 1.3, 12]}, "conductivity_over_relaxation_time_by_axis_1e18_per_ohm_m_s": {"a": {"300 K": [0.003, 0.03, 0.29, 1.6], "600 K": [0.0018, 0.018, 0.17, 1.0], "900 K": [0.0012, 0.012, 0.12, 0.82]}, "b": {"300 K": [0.0018, 0.018, 0.18, 1.0], "600 K": [0.0011, 0.011, 0.11, 0.68], "900 K": [0.00078, 0.0078, 0.075, 0.52]}, "c": {"300 K": [0.039, 0.39, 3.9, 37], "600 K": [0.037, 0.37, 3.7, 36], "900 K": [0.036, 0.36, 3.6, 35]}}, "fermi_level_above_the_conduction_band_bottom_eV": {"300 K": [-0.15, -0.09, -0.03, 0.06], "600 K": [-0.34, -0.22, -0.1, 0.05], "900 K": [-0.54, -0.36, -0.18, 0.03]}, "conductivity_mass_in_electron_masses": {"300 K": [1.9, 1.9, 1.9, 2.1], "600 K": [2.1, 2.1, 2.1, 2.3], "900 K": [2.2, 2.2, 2.2, 2.3]}, "seebeck_mass_in_electron_masses": {"300 K": [4.2, 4.2, 4.1, 3.1], "600 K": [3.1, 3.1, 3.1, 2.6], "900 K": [2.6, 2.6, 2.6, 2.3]}, "highest_power_factor_over_relaxation_time_1e10_W_per_m_K2_s": {"300 K": 15, "600 K": 24, "900 K": 33}, "doping_at_that_power_factor_per_cm3": {"300 K": 3e+20, "600 K": 6e+20, "900 K": 9e+20}, "seebeck_coefficient_at_that_power_factor_microvolt_per_K": {"300 K": -177, "600 K": -180, "900 K": -178}, "gap_of_these_bands_eV": 4.34}, "ground_state": {"method": "r²SCAN", "program": "dft", "energy_above_hull_meV_per_atom": 0, "magnetic_order": "none"}, "notes_on_the_results": {"notes": ["The bands are r²SCAN's, corrected by a fit to HSE06's own levels at 38 k-points. Near the edges the fit misses a point that is left out of it by about 3 meV, on average.", "The bands have a gap of 4.34 eV, against a gap of 3.34 eV in r²SCAN with spin–orbit coupling. HSE06 places f bands only roughly, so these results would be unreliable if the narrow f bands of La lay near a band edge, which this calculation doesn't tell.", "Within 0.3 eV of their bottom, the conduction bands have minima at Γ (one valley) and at Γ (one valley, 0.26 eV higher).", "The values without an axis are for grains of all orientations side by side. It can conduct under 5% as well along a and along b as it does at best, so the coefficient there is of little use."]}, "run_times": {"this_property": ["r²SCAN+SOC single point with band energies, 6 runs (22 atoms, 36 k-points): from 50 s (bands at 8 k-points) to 6.0 min (bands at 78 k-points) on 16 vCPUs, summing to 19 min.", "Gaussian-process model of a hybrid's correction to the bands, 3 runs: 2 to 3 s each on 4 vCPUs (AMD EPYC), summing to 7 s.", "HSE06+SOC single point with band energies, 5 runs (22 atoms, 3×3×3 k-mesh, bands at 6 k-points, light settings): 7.3 to 9.3 min each on 32 vCPUs (AMD EPYC), summing to 43 min.", "BoltzTraP2, band interpolation and Boltzmann transport (22 atoms, 22 bands, 253 irreducible k-points): 7 s on 4 vCPUs (AMD EPYC).", "BoltzTraP2, band interpolation and search for valleys (22 atoms, 22 bands, 253 irreducible k-points): 3 s on 4 vCPUs (AMD EPYC).", "Together these used 28 vCPU-hours."]}}